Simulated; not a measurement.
{"formula": "NiSi64", "space_group": "P-43m", "property": "electronic permittivity and Born charges", "method": {"name": "HSE06 perturbation theory, with the ions held, on the structure from r²SCAN", "program": "dft", "known_error": "In our tests of HSE06 on 19 crystals without moments, the electronic permittivity was typically 2% from the measured one, and at worst 35% too low."}, "notes": ["The remaining notes are on the crystal's structure and ground state.", "In an intermetallic compound, boride, carbide or silicide of a transition metal, the gap in r²SCAN can be too wide as well as too narrow."], "caution": "Some of these results are doubtful; see the notes after them.", "structure": {"cell": {"a": 10.888}, "sites": [["Ni", "1a", 0, 0, 0], ["Si", "4e", 0.1268, 0.1268, 0.1268], ["Si", "4e", 0.2513, 0.2513, 0.2513], ["Si", "4e", 0.625, 0.625, 0.625], ["Si", "4e", 0.7499, 0.7499, 0.7499], ["Si", "6f", 0.2493, 0, 0], ["Si", "6g", 0.2501, 0.5, 0.5], ["Si", "12h", 0.2496, 0.5, 0], ["Si", "12i", 0.125, 0.125, 0.6256], ["Si", "12i", 0.3753, 0.3753, 0.1247]], "relaxed_in": "r²SCAN", "starting_structure": "a calculated one from the Open Quantum Materials Database"}, "values": {"electronic_permittivity": null, "refractive_index": null, "principal_refractive_indices": null, "birefringence": null, "reflectance_below_the_gap": null, "electronic_polarisability_Å3_per_formula_unit": null, "electronic_permittivity_tensor": null, "born_charges_e": null}, "ground_state": {"method": "r²SCAN", "program": "dft", "energy_above_hull_meV_per_atom": 30, "magnetic_order": "none"}, "notes_on_the_results": {"notes": ["The numbers that follow are only as calculated, and are too unsure to count as results. The response to a field didn't converge with the k-points of our usual mesh, and no finer one was run.", "Electronic permittivity ε∞, with the ions held: 11.34. Well below the gap and above the vibrations, the mean gives a refractive index of 3.368.", "Born charges in e, as means over directions, with their range over an element's sites: Ni −0.24, Si −0.06 to +0.21.", "Where the gap without exact exchange is narrow or closed, as it is here, HSE06's electronic permittivity can be far off.", "The structure's stability wasn't tested in HSE06. In r²SCAN a vibration at Γ is imaginary, at 39i cm⁻¹."]}, "run_times": {"this_property": ["HSE06 single point (65 atoms, 2×2×2 k-mesh): 37 s on 16 vCPUs (AMD EPYC).", "HSE06 DFPT permittivity and Born charges with their ground state (65 atoms, 2×2×2 k-mesh): 61 min on 32 vCPUs (Intel Xeon).", "Together these used 33 vCPU-hours."]}}